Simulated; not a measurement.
{"material": "amorphous Hf₀.₉Mg₀.₁O₁.₉ on 4H-SiC", "family": "amorphous insulators on GaN and silicon carbide", "design": {"channel": "4H-SiC", "host": "Hf", "guest": "Mg", "share": 0.1, "nitrogen": 0}, "what": "one cell of amorphous Hf₀.₉Mg₀.₁O₁.₉", "formula": "Hf32Mg4O68", "method": "Quenched from the melt with the learned potential PET-MAD, which also gave the vibrations, and relaxed with its cell in r²SCAN (our DFT code). The gap with vibrations is from one snapshot, so its difference from the gap at rest is noisy. A gap is at Γ. It passes over one filled level for every 20 anions, and up to as many empty ones that are spread over fewer than ten atoms. The optical permittivity is from r²SCAN in VASP.", "check_against_measurements": {"summary": "Barriers for holes were compared with 18 photoemission values from three groups, mostly of simple oxides on GaN. A change of insulator within one group's values was 0.63 eV off, against 1.03 eV for predicting no change, but among the metal oxides alone it was hardly better than predicting no change. Barriers for electrons failed the same check (1.6 eV off, no better than no change), and oxynitrides, the interface's own dipole and the other properties are unchecked.", "properties": {"barrier for holes": {"bar": "missed, with an error in a change of 0.63 eV, where 0.5 was allowed and predicting no change gives 1.03", "least_change_taken_as_resolved": "0.65 eV"}}, "failed": {"barrier for electrons": "an error in a change of 1.63 eV, against a bar of 0.50 and 1.60 for predicting no change"}}, "known_limit": "Against 12 measured cases on GaN and SiC, ten of this method's conduction edges were within about 0.8 eV, as often high as low. MgO's was about 3 eV too low, and that of an oxide of Al and Ti 1.5 eV too high. So a change in the barrier for electrons between insulators was no better than predicting none.", "caveats": ["By our own rule, a cell is partly crystallised if its cations' strongest Bragg peak is over half a perfect crystal's. Glassy ones have 0.15 to 0.4 of it, and some lie between.", "The hybrid's gaps of these glasses can miss those of real films by about 2 eV either way. Silica's is 9.9 eV against a measured 8.9 (Afanas'ev and Stesmans, 2000), and MgO's barriers on GaN are 2.3 eV for holes and 0.1 for electrons, against a measured 1.2 and 2.8 (Supardan and colleagues, 2019)."], "quench_ps": 13.8, "partly_crystallised": false, "density_g_cm3": 8.692, "optical_permittivity_zz": 4.144, "gap_ev": {"r2scan": 4.442, "hse06": 5.526, "dielectric_dependent_pbe0": 6.198, "dielectric_dependent_pbe0_with_vibrations": 6.083}, "cations": {"Hf": {"anions_around": 6.438, "median_bond_angstrom": 2.1}, "Mg": {"anions_around": 5.25, "median_bond_angstrom": 2.039}}, "largest_force_left_ev_angstrom": 0.029, "structure_from_learned_potential": {"lattice_angstrom": [[10.999, 0.0, 0.0], [0.0, 10.999, 0.0], [0.0, 0.0, 10.999]], "sites_fractional": [["O", 0.0999, 0.6214, 0.4806], ["O", 0.7735, 0.255, 0.6771], ["O", 0.0093, 0.3817, 0.6142], ["O", 0.7463, 0.4532, 0.8075], ["O", 0.4331, 0.4384, 0.4296], ["O", 0.7448, 0.1359, 0.1723], ["Mg", 0.2652, 0.7657, 0.103], ["Mg", 0.3329, 0.7863, 0.6481], ["Hf", 0.4793, 0.5076, 0.2313], ["O", 0.6338, 0.5641, 0.3224], ["Hf", 0.2498, 0.2787, 0.0873], ["O", 0.9621, 0.3215, 0.8378], ["O", 0.4454, 0.9545, 0.5366], ["Hf", 0.8249, 0.4404, 0.6311], ["Hf", 0.143, 0.8572, 0.8374], ["O", 0.6916, 0.921, 0.7963], ["Hf", 0.9829, 0.7802, 0.1249], ["O", 0.3954, 0.1804, 0.4793], ["O", 0.188, 0.1772, 0.6287], ["O", 0.489, 0.8132, 0.7271], ["Hf", 0.302, 0.2947, 0.3771], ["Hf", 0.6247, 0.867, 0.6164], ["Hf", 0.3606, 0.091, 0.641], ["O", 0.1902, 0.2248, 0.8744], ["O", 0.0522, 0.0194, 0.8655], ["O", 0.9638, 0.0951, 0.4429], ["Hf", 0.2914, 0.589, 0.4502], ["O", 0.0233, 0.9203, 0.2433], ["O", 0.4918, 0.5195, 0.8073], ["O", 0.1174, 0.8182, 0.0098], ["Hf", 0.6761, 0.2926, 0.1269], ["O", 0.1038, 0.1261, 0.1095], ["O", 0.9737, 0.8069, 0.7842], ["O", 0.6438, 0.4521, 0.5734], ["Mg", 0.1483, 0.5282, 0.1422], ["O", 0.725, 0.8661, 0.2804], ["Hf", 0.9449, 0.5071, 0.8915], ["O", 0.6122, 0.2545, 0.9455], ["O", 0.2534, 0.7149, 0.7966], ["Hf", 0.9481, 0.71, 0.5951], ["O", 0.379, 0.1526, 0.0289], ["O", 0.0096, 0.5949, 0.0463], ["O", 0.5704, 0.7308, 0.9573], ["Hf", 0.8085, 0.1502, 0.5281], ["Hf", 0.3979, 0.0099, 0.1413], ["Hf", 0.0256, 0.4357, 0.4324], ["Hf", 0.7742, 0.2727, 0.8558], ["O", 0.3949, 0.6558, 0.3043], ["O", 0.908, 0.0424, 0.6675], ["O", 0.5692, 0.9801, 0.0505], ["Hf", 0.6315, 0.5697, 0.9278], ["O", 0.3569, 0.8916, 0.9949], ["Hf", 0.4271, 0.8423, 0.3765], ["Hf", 0.0766, 0.0292, 0.586], ["O", 0.3892, 0.6122, 0.5939], ["O", 0.8465, 0.3363, 0.466], ["O", 0.5457, 0.3303, 0.253], ["O", 0.8641, 0.5605, 0.4893], ["O", 0.9212, 0.5769, 0.7247], ["O", 0.5046, 0.9918, 0.29], ["O", 0.1284, 0.7041, 0.2315], ["O", 0.8492, 0.1199, 0.9226], ["Hf", 0.4661, 0.4479, 0.6378], ["Hf", 0.142, 0.3366, 0.7313], ["O", 0.8022, 0.5982, 0.9819], ["O", 0.7712, 0.7613, 0.5891], ["O", 0.0111, 0.4818, 0.2593], ["O", 0.0931, 0.356, 0.0561], ["O", 0.1722, 0.9946, 0.4237], ["Hf", 0.0322, 0.181, 0.955], ["Mg", 0.5442, 0.0868, 0.4332], ["O", 0.2397, 0.9535, 0.6952], ["O", 0.582, 0.7758, 0.4528], ["O", 0.2789, 0.7788, 0.4691], ["O", 0.6807, 0.0201, 0.5437], ["O", 0.8438, 0.6764, 0.2161], ["O", 0.3076, 0.8802, 0.2342], ["Hf", 0.3, 0.5488, 0.871], ["O", 0.8564, 0.8909, 0.0277], ["O", 0.2925, 0.5999, 0.0447], ["Hf", 0.1042, 0.8123, 0.3834], ["O", 0.1251, 0.4943, 0.8467], ["Hf", 0.5107, 0.889, 0.8914], ["O", 0.287, 0.1548, 0.2437], ["O", 0.0696, 0.847, 0.5766], ["O", 0.4544, 0.2657, 0.6974], ["O", 0.7776, 0.3847, 0.2466], ["O", 0.2925, 0.4294, 0.7112], ["Hf", 0.8682, 0.9537, 0.8328], ["Hf", 0.7514, 0.7172, 0.3814], ["Hf", 0.4436, 0.236, 0.8795], ["Hf", 0.6708, 0.3874, 0.3989], ["O", 0.1102, 0.2678, 0.3553], ["Hf", 0.7263, 0.9639, 0.1371], ["O", 0.6628, 0.2111, 0.4269], ["O", 0.9259, 0.7771, 0.4161], ["O", 0.3537, 0.3755, 0.9608], ["O", 0.2092, 0.4238, 0.4727], ["O", 0.4478, 0.0604, 0.8041], ["Hf", 0.8684, 0.5132, 0.1523], ["O", 0.5821, 0.4844, 0.0781], ["Hf", 0.093, 0.0951, 0.2934], ["O", 0.8217, 0.3643, 0.0215], ["O", 0.3036, 0.4088, 0.2179]]}, "structure_after_r2scan": {"lattice_angstrom": [[10.668, 0.295, -0.008], [0.295, 11.161, 0.05], [-0.008, 0.05, 11.075]], "sites_fractional": [["O", 0.1069, 0.6169, 0.4823], ["O", 0.7935, 0.2601, 0.675], ["O", 0.0213, 0.3866, 0.6121], ["O", 0.7264, 0.4575, 0.7978], ["O", 0.4433, 0.4261, 0.4548], ["O", 0.742, 0.1281, 0.1854], ["Mg", 0.259, 0.7741, 0.1115], ["Mg", 0.3161, 0.7662, 0.6629], ["Hf", 0.4652, 0.5147, 0.2012], ["O", 0.6253, 0.5612, 0.3078], ["Hf", 0.2273, 0.2821, 0.0853], ["O", 0.9639, 0.3449, 0.8292], ["O", 0.4471, 0.9516, 0.5119], ["Hf", 0.8328, 0.4386, 0.6389], ["Hf", 0.1531, 0.8825, 0.8709], ["O", 0.6788, 0.9309, 0.7872], ["Hf", 0.9637, 0.7833, 0.1368], ["O", 0.3921, 0.1781, 0.489], ["O", 0.1716, 0.1599, 0.6378], ["O", 0.4789, 0.826, 0.7104], ["Hf", 0.3102, 0.2944, 0.3739], ["Hf", 0.6283, 0.871, 0.605], ["Hf", 0.3447, 0.0644, 0.6275], ["O", 0.1749, 0.2347, 0.8961], ["O", 0.0421, 0.039, 0.8792], ["O", 0.959, 0.0982, 0.4431], ["Hf", 0.2976, 0.5788, 0.4618], ["O", 0.0215, 0.9274, 0.2514], ["O", 0.4863, 0.5278, 0.8194], ["O", 0.1058, 0.8405, 0.0348], ["Hf", 0.6725, 0.2838, 0.1303], ["O", 0.0713, 0.166, 0.1207], ["O", 0.9922, 0.8235, 0.8005], ["O", 0.6499, 0.4635, 0.5699], ["Mg", 0.159, 0.5493, 0.1608], ["O", 0.7557, 0.838, 0.2486], ["Hf", 0.9921, 0.5242, 0.8888], ["O", 0.5862, 0.2499, 0.9703], ["O", 0.26, 0.7243, 0.8313], ["Hf", 0.9496, 0.7006, 0.5886], ["O", 0.3636, 0.1608, 0.0277], ["O", 0.0383, 0.6217, 0.0357], ["O", 0.5798, 0.7401, 0.9422], ["Hf", 0.8008, 0.1577, 0.528], ["Hf", 0.3946, 0.0143, 0.1311], ["Hf", 0.0266, 0.4282, 0.4315], ["Hf", 0.7255, 0.2809, 0.8444], ["O", 0.3927, 0.6478, 0.3125], ["O", 0.8958, 0.0374, 0.6649], ["O", 0.5593, 0.9856, 0.0307], ["Hf", 0.645, 0.5745, 0.9224], ["O", 0.3399, 0.9072, 0.9821], ["Hf", 0.43, 0.8322, 0.3727], ["Hf", 0.0645, 0.0166, 0.5892], ["O", 0.3649, 0.5879, 0.6251], ["O", 0.847, 0.3392, 0.4654], ["O", 0.5311, 0.3423, 0.2478], ["O", 0.8638, 0.5601, 0.4869], ["O", 0.9254, 0.5796, 0.7259], ["O", 0.5272, 0.9851, 0.2677], ["O", 0.1314, 0.7095, 0.237], ["O", 0.8239, 0.1289, 0.8988], ["Hf", 0.4832, 0.4346, 0.6494], ["Hf", 0.1461, 0.3208, 0.7324], ["O", 0.8236, 0.5599, 0.9782], ["O", 0.7773, 0.7642, 0.6125], ["O", 0.0295, 0.4777, 0.2611], ["O", 0.0588, 0.3925, 0.0422], ["O", 0.1757, 0.9913, 0.4298], ["Hf", 0.9911, 0.2038, 0.9571], ["Mg", 0.5451, 0.0844, 0.4197], ["O", 0.2287, 0.938, 0.6929], ["O", 0.6, 0.7744, 0.4386], ["O", 0.289, 0.7705, 0.4772], ["O", 0.6817, 0.0205, 0.5306], ["O", 0.853, 0.6395, 0.2011], ["O", 0.3154, 0.884, 0.2316], ["Hf", 0.3174, 0.5592, 0.8936], ["O", 0.8429, 0.8978, 0.0243], ["O", 0.3286, 0.6082, 0.0717], ["Hf", 0.1051, 0.814, 0.3849], ["O", 0.1649, 0.4926, 0.8155], ["Hf", 0.5092, 0.8934, 0.8756], ["O", 0.2843, 0.1525, 0.2404], ["O", 0.0587, 0.8402, 0.5681], ["O", 0.5601, 0.289, 0.7476], ["O", 0.78, 0.382, 0.2418], ["O", 0.3349, 0.3338, 0.7182], ["Hf", 0.8626, 0.9588, 0.8345], ["Hf", 0.7605, 0.6912, 0.356], ["Hf", 0.4221, 0.2445, 0.8711], ["Hf", 0.662, 0.3973, 0.3962], ["O", 0.1153, 0.2633, 0.3662], ["Hf", 0.7067, 0.9665, 0.1405], ["O", 0.6493, 0.2222, 0.4278], ["O", 0.9243, 0.7653, 0.4051], ["O", 0.3383, 0.3853, 0.9726], ["O", 0.2157, 0.4173, 0.474], ["O", 0.4289, 0.0772, 0.7856], ["Hf", 0.8943, 0.4727, 0.1364], ["O", 0.5878, 0.4901, 0.0652], ["Hf", 0.0885, 0.0961, 0.2993], ["O", 0.82, 0.3217, 0.0197], ["O", 0.2912, 0.4113, 0.2156]]}, "run_times": ["r²SCAN and HSE06 on the channel's crystal in our DFT code (8 atoms): 8 s on 16 vCPUs (Intel Xeon).", "melt, quench and vibrations of the glass with PET-MAD, 6 runs (104 atoms): 1,799 to 2,653 s each on 4 vCPUs (AMD EPYC).", "r²SCAN relaxation of the glass in our DFT code, 6 runs (104 atoms): 200 to 712 s each on 16 vCPUs (AMD EPYC).", "levels of the glass in our DFT code, once with HSE06 and twice with dielectric-dependent PBE0, 6 runs (104 atoms): 451 to 629 s each on 16 vCPUs (AMD EPYC).", "melt and quench of the insulator on the channel with PET-MAD, 10 runs (273 atoms): 1,265 to 5,792 s each on 16 vCPUs (AMD EPYC).", "r²SCAN relaxation of the stack in our DFT code, 10 runs (369 atoms): 185 to 713 s each on 16 vCPUs (AMD EPYC, Intel Xeon)."]}